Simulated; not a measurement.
{"formula": "CaGaAlSe4", "space_group": "P4/nbm", "property": "relaxed structure and formation energy", "method": {"name": "r²SCAN+rVV10", "program": "dft", "known_error": "On compounds with a large volume per atom in our tests, it missed measured formation enthalpies by 0.06 eV per atom and volumes by 1.7% on average. Its competing phases and elements may have used one too. Put on one zero, their energies agreed within 0.13 meV per atom in nine of ten, but about one magnetic run in fifty ended in another state."}, "notes": ["A learned potential took the relaxation's first steps, and DFT finished it. No distortion of lower symmetry was looked for, except any that an order of spins or orbitals brings, so the crystal may be unstable against one.", "The hull is built from a list of measured and predicted phases of these elements, in the same method. Most of those were relaxed by a learned potential and then loosely by DFT, which in a few left the potential's cell as it was.", "The formation energy is relative to fcc Ca, α-Ga, fcc Al and trigonal Se.", "Our list of phases has no other structure of this formula, so none was compared.", "The gap in r²SCAN+rVV10 is typically 20 to 30% too narrow, by our tests."], "structure": {"origin_choice": 2, "cell": {"a": 7.474, "c": 6.202}, "sites": [["Ca", "2a", 0.25, 0.25, 0], ["Ga", "2c", 0.75, 0.25, 0], ["Al", "2d", 0.75, 0.25, 0.5], ["Se", "8m", 0.0757, 0.9243, 0.249]], "relaxed_in": "r²SCAN+rVV10", "before_relaxation": {"source": "a calculated one, made by putting other elements into a structure from the Materials Project or the Crystallography Open Database and relaxing it with the learned potential PET-OMat", "space_group": "P4/nbm", "origin_choice": 2, "cell": {"a": 7.582, "c": 6.258}, "sites": [["Ca", "2a", 0.25, 0.25, 0], ["Ga", "2c", 0.75, 0.25, 0], ["Al", "2d", 0.75, 0.25, 0.5], ["Se", "8m", 0.0757, 0.9243, 0.2497]]}}, "values": {"formation_energy_eV_per_atom": -1.273, "energy_above_hull_meV_per_atom": 13, "cohesive_energy_eV_per_atom": 4.1, "band_gap_eV": 2.71, "gap_is_direct": false, "least_direct_gap_eV": 2.9, "density_g_per_cm3": 4.34, "volume_Å3_per_atom": 24.75, "magnetic_order": "none", "dimensions_of_bonding": 3, "is_polar": false, "nearest_neighbours_Å": {"Ga–Se": 2.4, "Al–Se": 2.41, "Ca–Se": 3.16}, "neighbours": {"Ca": "8 Se at 3.16 Å", "Ga": "4 Se at 2.40 Å [GaSe₄ tetrahedron, angles 100 to 114°]", "Al": "4 Se at 2.41 Å [AlSe₄ tetrahedron, angles 100 to 115°]", "Se": "1 Ga at 2.40 Å, 1 Al at 2.41 Å (Ga–Se–Al 80°) and 2 Ca at 3.16 Å"}, "shortest_distances_of_other_pairs_Å": {"Ga–Al": 3.1, "Ca–Ga": 3.74}, "lowest_mixture_of_other_formulas": [{"formula": "CaAl2Se4", "space_group": "Fddd", "share_of_atoms": 0.5, "formation_energy_eV_per_atom": -1.4, "structure_is_from": "OQMD"}, {"formula": "CaGa2Se4", "space_group": "Fddd", "share_of_atoms": 0.5, "formation_energy_eV_per_atom": -1.172, "structure_is_from": "the Materials Project"}], "energy_above_that_mixture_meV_per_atom": 13}, "notes_on_the_results": {"notes": ["Through its 8 Se, Ca shares edges with 4 Ca and 4 Ga, and corners with 8 Al. Through its 4 Se, Ga shares edges with 4 Ca and 2 Al. Through its 4 Se, Al shares edges with 2 Ga, and corners with 8 Ca.", "No moments survive from a start with parallel spins.", "The band gap is indirect, from a point near k = (0.26, 0.26, 0) to Γ. The least direct gap lies at Γ. Here k is in the reciprocal axes of the conventional cell."]}, "run_times": {"relaxation_and_ground_state": ["The learned potential PET-MAD, first guess at the structure, which DFT may not use (14 atoms): 12 s on 4 vCPUs (AMD EPYC).", "r²SCAN+rVV10 single point, 2 runs (14 atoms): 14 s (108 k-points) and 20 s (36 k-points, spin-polarised) on 4 vCPUs (AMD EPYC).", "r²SCAN+rVV10 relaxation (14 atoms, 36 k-points, 5 steps): 17 s on 4 vCPUs (AMD EPYC).", "r²SCAN+rVV10 single point with band energies (14 atoms, 36 k-points, bands at 36 k-points): 11 s on 16 vCPUs (AMD EPYC).", "r²SCAN+rVV10 single point with band energies, 2 runs (14 atoms, 36 k-points): 12 s (bands at 13 k-points) and 17 s (bands at 7 k-points) on 4 vCPUs (AMD EPYC).", "Together these used 9.1 vCPU-minutes."]}}